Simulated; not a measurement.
{"formula": "Ag2In2GeSe6", "space_group": "Cc", "property": "orbital make-up of the electronic states", "method": {"name": "r²SCAN+rVV10, with Löwdin's projections of the states", "program": "our DFT code", "known_error": "In our tests on 61 crystals, our DFT code and VASP agreed within 0.05 eV on a centre and 1 point on a share nine times in ten, but another choice of orbitals often changes a share by 10 to 60% of itself, and typically moves a centre by 0.1 eV, or by 0.3 for an early metal's d and 0.7 for a metal's p."}, "notes": ["Our DFT code projects the states on free atoms' orbitals, made orthogonal by Löwdin's method, and our own script averages over energy, so counts and shares are approximate.", "A shell's centre is the mean energy of the middle 80% of its filled states, over all its element's atoms, and its marks are the means around their 10% and 90% points. Its count includes its share of the bonds, so a formally empty shell has one too.", "Energies are from the valence-band top, and states are counted down to −12 eV, or −17 for In 5s, In 5p, Ge 4s, Ge 4p and Se 4p. A shell may have gaps between its marks, so its centre is a mean and needn't be a level. Weight in a distant band can pull a mark far out, and the centre too.", "The shares of the highest filled and the lowest empty state are means over any states that are degenerate with them. Those within 0.3 eV can differ, since a flatter band nearby can outweigh that state.", "The rest of the states lies in shells that aren't named, such as most elements' outer s, or in no orbital, as between the atoms. At the lowest empty state it is so large that the named shells are a poor description. Most metals' empty p shells aren't projected on, so their neighbours' counts and shares take in part of that weight.", "These states are calculated without spin–orbit coupling, which would split In 5p and Se 4p.", "The remaining notes are on the crystal's structure and ground state.", "r²SCAN+rVV10 puts Cu's and Ag's filled d levels too high, so such a compound's gap is typically 0.6 to 1.1 eV too narrow, and can close."], "values": {"filled_shells": {"Ag 4d": {"electrons_per_atom": 9.9, "centre_eV": -3.02, "lower_mark_eV": -4.0, "upper_mark_eV": -1.4}, "In 5s": {"electrons_per_atom": 1.0, "centre_eV": -6.0, "lower_mark_eV": -12.2, "upper_mark_eV": -3.2}, "In 5p": {"electrons_per_atom": 1.6, "centre_eV": null, "lower_mark_eV": null, "upper_mark_eV": -1.4}, "Ge 4s": {"electrons_per_atom": 1.3, "centre_eV": -9.79, "lower_mark_eV": -14.3, "upper_mark_eV": -6.7}, "Ge 4p": {"electrons_per_atom": 2.3, "centre_eV": null, "lower_mark_eV": null, "upper_mark_eV": -2.2}, "Se 4p": {"electrons_per_atom": 4.5, "centre_eV": -2.62, "lower_mark_eV": -5.3, "upper_mark_eV": -0.6}}, "shares_within_0.3_eV_of_the_valence_band_top_percent": {"Se 4p": 77, "Ag 4d": 18, "In 5p": 1, "the rest": 3}, "shares_within_0.3_eV_of_the_conduction_band_bottom_percent": {"Se 4p": 31, "In 5s": 22, "Ge 4s": 7, "In 5p": 4, "Ag 4d": 2, "the rest": 33}, "shares_of_the_highest_filled_state_percent": {"Se 4p": 78, "Ag 4d": 19, "In 5p": 1, "the rest": 2}, "shares_of_the_lowest_empty_state_percent": {"In 5s": 26, "Se 4p": 23, "In 5p": 4, "Ge 4s": 3, "Ag 4d": 1, "the rest": 43}}, "structure": {"cell": {"a": 12.758, "b": 7.512, "c": 12.707, "beta": 109.69}, "sites": [["Ag", "4a", 0, 0.0906, 0], ["Ag", "4a", 0.2044, 0.2883, 0.6659], ["In", "4a", 0.0231, 0.4051, 0.3102], ["In", "4a", 0.3406, 0.0632, 0.0084], ["Ge", "4a", 0.2747, 0.2364, 0.2502], ["Se", "4a", 0.0135, 0.2612, 0.4942], ["Se", "4a", 0.1953, 0.0082, 0.8072], ["Se", "4a", 0.1967, 0.2666, 0.0567], ["Se", "4a", 0.2305, 0.4863, 0.3374], ["Se", "4a", 0.3941, 0.2347, 0.6217], ["Se", "4a", 0.4674, 0.2455, 0.2949]], "relaxed_in": "r²SCAN+rVV10", "starting_structure": "a measured one from the Crystallography Open Database"}, "ground_state": {"method": "r²SCAN+rVV10", "program": "our DFT code", "energy_above_hull_meV_per_atom": 7, "magnetic_order": "none"}, "notes_on_the_results": {"notes": ["Part of In 5p lies far down, among the s bands, which pull its lower mark down to −13.2 eV, and can pull its centre too, which comes out at −5.40 eV, so neither is given as a value.", "Part of Ge 4p lies far down, among the s bands, which pull its lower mark down to −12.9 eV, and can pull its centre too, which comes out at −5.85 eV, so neither is given as a value."]}, "run_times": {"this_property": ["Our DFT code, r²SCAN+rVV10 single point with density of states (22 atoms, 75 k-points, 405-point k-mesh for the density of states): 2.8 min on 16 vCPUs (AMD EPYC)."]}}